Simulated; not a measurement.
{"material": "amorphous SiO₂/largely crystalline HfO₂ with an oxide layer of 75% Li and 25% Ca", "family": "dipole layers between amorphous silica and largely crystalline hafnia", "design": {"dopant": "Li", "codopant": "Ca", "share": 25}, "added_cations_1e14_per_cm2": {"Ca": 1.81, "Li": 5.44}, "method": "Learned potentials made this structure. NEP89 quenched the two films, and PET-MAD relaxed them, and then, with every mass set to 25 u, melted the middle of the stack at 5000 K, held it at 3200 K for 4.5 ps, cooled it to 1400 K in 9 ps and then to 100 K, and relaxed it. r²SCAN at 500 eV (PAW, Γ point, dipole correction) then relaxed it for up to 12 steps, towards 0.12 eV/Å. Atoms tagged 0 stayed where the potentials put them, and those tagged 2 moved as one body. The undoped stacks' and crystalline oxides' values were calculated beforehand in the DFT code, with the same PAW files. A threshold shift is the vacuum step of a blank, which is the same stack with a layer of HfO₂, less this stack's.", "check_against_measurements": "This method missed its check: for six elements, differences between mean shifts were 0.32 V off, where 0.25 was allowed and predicting no change gives 0.44. That supports a large change's direction, and not its size. The other quantities are unchecked. No measured shift was compared for Ca. No measured shift was compared for Li.", "limits": "There is no silicon channel, gate metal or fixed charge, and the layer was put at the interface by hand. The potentials have no explicit long-range electrostatics. PET-MAD's energies favour large dipoles more than r²SCAN's do, so it probably exaggerates differences between layers. The slab's free faces can set its gap. The melt's height is fixed by an assumed volume for each oxide, which the added thickness mostly repeats.", "note": "This is one small glass. Its step scatters from glass to glass by 0.6 to 1.2 V, depending on the layer, so only the mean of many is a prediction. A state's shares are as the DFT code divides it among the atoms, and another division would give other shares.", "zero_of_the_shifts": "The blank only adds HfO₂ to HfO₂, which should shift nothing, yet its vacuum step lies 0.26 ± 0.05 V from that of the stack with no layer, for an unknown cause. So the zero of these shifts is unsure by about that much, and those from the blank were mostly more negative than the measured ones.", "threshold_shift_of_all_cells_V": {"mean": -0.872, "standard_error": 0.086, "cells": 127, "mean_from_the_stack_with_no_layer": -0.613}, "r2SCAN": {"vacuum_step_hafnia_less_silica_eV": -2.215, "slab_gap_eV": 3.117, "highest_filled_state_shares": {"O": 0.94, "Si": 0.03, "Hf": 0.01, "Li": 0.02, "Ca": 0.0}, "lowest_empty_state_shares": {"O": 0.4, "Si": 0.0, "Hf": 0.6, "Li": 0.0, "Ca": 0.0}, "threshold_shift_V": 0.571, "largest_force_left_eV_per_angstrom": 0.34, "dopants": {"Ca": {"effective_coordination_number": 5.64, "oxygen_bond_angstrom": 2.377, "share_of_its_oxygens_on_Si": 0.38, "share_of_its_oxygens_on_Hf": 0.69}, "Li": {"effective_coordination_number": 3.17, "oxygen_bond_angstrom": 2.0, "share_of_its_oxygens_on_Si": 0.62, "share_of_its_oxygens_on_Hf": 0.5}}, "Si_O_Si_bridges": 42, "oxygens_on_one_Si": 12, "O_O_bonds": 0}, "structure_from_the_learned_potentials": {"cell_angstrom": [10.5, 10.5, 28.0], "elements": "O Si Si O O Si Si O O Si O O Si O O O O O Si O O O O O O O O O Si O O Si O O O Si Si O O O Si O O O Si O O Si O O Si Si Si O Si O O O O Si O O Si Si Si O Si Si O O O O O O Hf O Hf Hf O O O O Hf Hf O Hf O O O O O O Hf Hf O O Hf Hf O O Hf O O Hf Hf O O O O Hf Hf O O Hf O O Hf O O O O O Hf O O Hf O Hf O Hf O O O O Hf O O O Hf O O O O Hf O Li O Ca O Ca Li Li Li Li O O Li", "tags": "0111010000010110100011110101010100000000111101111010001110010101110110011122112221212211122212112211221222211112112111221212121112222212112211211111111111111", "positions_angstrom": [[0.079, 10.281, 7.812], [8.395, 2.753, 13.177], [7.315, 5.808, 11.003], [0.647, 3.438, 9.938], [1.404, 2.57, 7.609], [7.005, 3.45, 9.236], [5.028, 10.358, 7.177], [2.867, 2.865, 5.498], [10.083, 4.404, 7.832], [9.795, 4.608, 6.221], [2.537, 8.238, 8.581], [8.48, 3.006, 9.716], [1.362, 2.436, 5.987], [9.148, 9.241, 11.9], [3.733, 9.884, 10.852], [9.0, 10.304, 5.653], [7.905, 7.257, 10.636], [5.268, 10.115, 8.756], [1.043, 3.939, 8.408], [8.203, 4.44, 5.87], [8.601, 9.257, 9.353], [5.849, 6.04, 11.728], [2.881, 3.44, 15.138], [0.658, 9.002, 10.174], [4.459, 1.349, 6.873], [1.157, 10.469, 12.215], [0.972, 0.906, 5.597], [4.999, 7.775, 10.032], [0.024, 10.211, 6.175], [1.339, 5.279, 12.836], [4.045, 9.175, 6.644], [5.38, 2.716, 11.703], [6.815, 3.069, 7.653], [0.403, 8.743, 5.654], [2.076, 5.134, 8.014], [9.358, 0.05, 8.865], [3.682, 5.298, 8.236], [0.218, 3.483, 5.46], [10.279, 6.094, 5.771], [7.656, 1.917, 5.534], [4.524, 6.487, 10.895], [0.896, 7.871, 12.544], [8.269, 5.145, 12.08], [4.303, 3.756, 12.114], [0.621, 7.326, 6.394], [4.004, 5.395, 9.801], [6.881, 2.77, 12.551], [5.094, 9.395, 10.211], [6.575, 9.588, 10.998], [2.228, 7.192, 6.183], [0.295, 9.211, 11.808], [4.264, 2.882, 6.345], [7.805, 0.562, 6.399], [8.265, 0.832, 7.944], [9.823, 2.581, 10.45], [5.874, 2.709, 10.127], [7.002, 5.042, 9.58], [6.435, 10.212, 6.394], [4.238, 3.925, 7.602], [1.698, 6.56, 11.958], [4.31, 6.599, 7.482], [1.241, 6.513, 10.341], [3.308, 7.849, 7.192], [3.77, 2.16, 15.419], [1.136, 7.738, 9.269], [9.981, 1.009, 10.035], [7.058, 3.302, 6.082], [8.004, 8.833, 10.793], [3.312, 6.838, 11.919], [5.545, 3.432, 5.465], [0.199, 7.421, 7.978], [9.638, 2.816, 12.074], [7.142, 7.057, 14.897], [2.072, 8.696, 17.363], [4.227, 3.739, 21.014], [0.345, 3.742, 22.488], [5.849, 8.933, 18.532], [3.418, 7.119, 16.871], [5.643, 5.494, 20.531], [3.113, 5.489, 20.726], [2.787, 0.238, 22.537], [1.648, 3.58, 18.276], [6.891, 1.988, 22.114], [0.486, 5.28, 18.297], [8.364, 5.489, 20.726], [6.892, 8.987, 22.115], [1.57, 0.484, 18.195], [6.968, 10.096, 15.595], [6.957, 0.099, 18.415], [8.036, 7.237, 22.538], [5.596, 3.742, 22.486], [5.64, 1.992, 20.529], [0.362, 2.089, 18.432], [1.642, 8.986, 22.116], [5.415, 9.525, 13.534], [9.5, 9.2, 16.826], [1.642, 5.488, 22.117], [4.228, 7.239, 21.015], [7.384, 4.95, 17.296], [9.98, 5.082, 16.56], [1.642, 1.988, 22.114], [0.346, 0.242, 22.488], [3.026, 0.664, 15.269], [9.479, 3.739, 21.014], [9.478, 7.24, 21.015], [0.345, 7.243, 22.49], [0.391, 1.992, 20.531], [9.724, 1.914, 16.725], [8.322, 1.29, 13.891], [5.748, 8.365, 15.036], [5.869, 5.588, 18.373], [3.114, 8.988, 20.726], [8.535, 3.821, 14.419], [8.574, 3.643, 16.437], [8.037, 0.237, 22.537], [4.04, 1.976, 17.083], [6.346, 0.804, 13.753], [4.956, 3.736, 18.902], [2.786, 7.236, 22.539], [3.113, 1.99, 20.725], [7.156, 2.231, 17.102], [8.363, 8.989, 20.726], [3.171, 10.454, 17.171], [2.788, 3.738, 22.54], [9.62, 0.282, 18.89], [9.477, 0.24, 21.013], [4.406, 0.202, 18.872], [5.643, 1.913, 18.375], [4.725, 9.032, 16.855], [4.227, 0.239, 21.013], [5.595, 0.243, 22.487], [0.393, 5.493, 20.532], [8.364, 1.99, 20.724], [5.595, 7.242, 22.49], [0.302, 9.121, 18.326], [0.392, 8.992, 20.53], [10.113, 7.211, 18.734], [6.982, 7.416, 18.157], [6.892, 5.488, 22.116], [5.642, 8.992, 20.531], [4.425, 7.289, 18.875], [9.599, 3.725, 18.864], [8.038, 3.738, 22.539], [8.292, 0.354, 16.913], [3.941, 7.459, 15.032], [1.506, 4.839, 15.282], [5.262, 2.026, 14.834], [8.58, 7.004, 16.615], [1.881, 5.915, 17.006], [3.263, 10.231, 12.953], [2.055, 10.462, 10.314], [3.276, 4.047, 17.296], [7.316, 5.587, 13.695], [2.919, 4.127, 13.157], [4.602, 5.515, 16.932], [5.017, 1.224, 12.248], [10.055, 4.825, 12.445]]}, "structure_after_r2SCAN": {"cell_angstrom": [10.5, 10.5, 28.0], "elements": "O Si Si O O Si Si O O Si O O Si O O O O O Si O O O O O O O O O Si O O Si O O O Si Si O O O Si O O O Si O O Si O O Si Si Si O Si O O O O Si O O Si Si Si O Si Si O O O O O O Hf O Hf Hf O O O O Hf Hf O Hf O O O O O O Hf Hf O O Hf Hf O O Hf O O Hf Hf O O O O Hf Hf O O Hf O O Hf O O O O O Hf O O Hf O Hf O Hf O O O O Hf O O O Hf O O O O Hf O Li O Ca O Ca Li Li Li Li O O Li", "tags": "0111010000010110100011110101010100000000111101111010001110010101110110011122112221212211122212112211221222211112112111221212121112222212112211211111111111111", "positions_angstrom": [[0.079, 10.281, 7.812], [8.513, 2.421, 13.163], [7.311, 5.791, 10.956], [0.67, 3.424, 9.941], [1.404, 2.57, 7.609], [7.062, 3.471, 9.201], [5.028, 10.358, 7.177], [2.867, 2.865, 5.498], [10.083, 4.404, 7.832], [9.795, 4.608, 6.221], [2.537, 8.238, 8.581], [8.526, 3.027, 9.722], [1.362, 2.436, 5.987], [9.11, 9.192, 11.911], [3.655, 9.745, 10.879], [9.0, 10.304, 5.653], [7.93, 7.234, 10.616], [5.268, 10.115, 8.756], [1.043, 3.939, 8.408], [8.203, 4.44, 5.87], [8.607, 9.242, 9.332], [5.859, 6.099, 11.691], [3.048, 3.12, 14.8], [0.633, 8.964, 10.195], [4.459, 1.349, 6.873], [1.124, 10.358, 12.303], [0.972, 0.906, 5.597], [5.05, 7.796, 9.987], [0.024, 10.211, 6.175], [1.374, 5.193, 12.795], [4.045, 9.175, 6.644], [5.56, 2.587, 11.616], [6.815, 3.069, 7.653], [0.403, 8.743, 5.654], [2.076, 5.134, 8.014], [9.358, 0.05, 8.865], [3.682, 5.298, 8.236], [0.218, 3.483, 5.46], [10.279, 6.094, 5.771], [7.656, 1.917, 5.534], [4.546, 6.526, 10.845], [0.912, 7.794, 12.535], [8.231, 5.028, 11.979], [4.762, 3.737, 12.271], [0.621, 7.326, 6.394], [4.003, 5.396, 9.809], [7.127, 2.3, 12.32], [5.052, 9.417, 10.212], [6.608, 9.622, 10.995], [2.228, 7.192, 6.183], [0.256, 9.146, 11.812], [4.264, 2.882, 6.345], [7.805, 0.562, 6.399], [8.265, 0.832, 7.944], [9.859, 2.552, 10.441], [5.918, 2.713, 10.035], [7.001, 5.065, 9.517], [6.435, 10.212, 6.394], [4.238, 3.925, 7.602], [1.687, 6.475, 11.896], [4.31, 6.599, 7.482], [1.225, 6.475, 10.305], [3.308, 7.849, 7.192], [3.899, 1.798, 15.029], [1.138, 7.737, 9.256], [9.992, 0.977, 10.042], [7.058, 3.302, 6.082], [8.008, 8.802, 10.75], [3.296, 6.861, 11.858], [5.545, 3.432, 5.465], [0.199, 7.421, 7.978], [9.747, 2.642, 12.085], [7.114, 6.697, 14.6], [2.163, 8.448, 17.036], [4.395, 3.518, 20.629], [0.513, 3.521, 22.103], [6.037, 8.735, 18.142], [3.494, 6.904, 16.522], [5.81, 5.273, 20.146], [3.28, 5.268, 20.341], [2.955, 0.017, 22.152], [1.755, 3.345, 17.899], [7.058, 1.768, 21.729], [0.621, 5.062, 17.912], [8.532, 5.269, 20.341], [7.059, 8.767, 21.73], [1.711, 0.241, 17.824], [7.01, 9.649, 15.054], [7.106, -0.143, 17.774], [8.204, 7.017, 22.153], [5.764, 3.521, 22.101], [5.808, 1.771, 20.144], [0.5, 1.82, 18.043], [1.81, 8.766, 21.731], [5.321, 9.161, 13.141], [9.583, 9.072, 16.4], [1.809, 5.267, 21.732], [4.396, 7.019, 20.63], [7.535, 4.772, 17.036], [10.125, 4.948, 16.169], [1.809, 1.768, 21.729], [0.513, 0.021, 22.103], [3.094, 0.33, 14.95], [9.646, 3.518, 20.629], [9.645, 7.02, 20.63], [0.513, 7.023, 22.105], [0.558, 1.772, 20.146], [9.884, 1.694, 16.345], [8.385, 1.01, 13.998], [5.753, 8.034, 14.65], [5.954, 5.387, 17.986], [3.282, 8.767, 20.341], [8.57, 3.612, 14.261], [8.745, 3.456, 16.278], [8.205, 0.017, 22.152], [4.19, 1.668, 16.698], [6.378, 0.371, 13.246], [5.091, 3.515, 18.49], [2.954, 7.015, 22.154], [3.281, 1.77, 20.34], [7.274, 2.047, 16.684], [8.531, 8.769, 20.341], [3.315, 10.174, 16.851], [2.955, 3.518, 22.155], [9.798, 0.073, 18.575], [9.645, 0.019, 20.628], [4.584, -0.037, 18.508], [5.788, 1.688, 17.96], [4.858, 8.748, 16.491], [4.394, 0.019, 20.628], [5.763, 0.023, 22.102], [0.56, 5.273, 20.147], [8.531, 1.77, 20.339], [5.762, 7.022, 22.105], [0.371, 8.934, 17.928], [0.56, 8.772, 20.145], [10.234, 7.003, 18.35], [7.124, 7.19, 17.827], [7.06, 5.267, 21.731], [5.81, 8.772, 20.146], [4.547, 7.059, 18.498], [9.71, 3.503, 18.432], [8.205, 3.517, 22.154], [8.359, 0.186, 16.137], [3.787, 7.389, 14.65], [1.453, 4.724, 14.862], [5.387, 1.54, 14.478], [8.668, 6.816, 16.213], [2.046, 5.616, 16.633], [3.045, 9.283, 13.026], [2.036, 10.558, 10.538], [3.308, 3.849, 16.736], [7.112, 5.146, 13.535], [3.198, 3.99, 13.066], [4.78, 5.379, 16.453], [5.045, 1.094, 11.92], [9.964, 4.693, 12.529]]}, "run_times": ["melt and quench of 2 cells with the learned potential PET-MAD, 64 runs (157 atoms): 1,968 to 5,883 s each on 4 vCPUs (AMD EPYC, Intel Xeon).", "r²SCAN relaxation, 127 runs (157 atoms): 94 to 970 s each on 16 vCPUs (AMD EPYC, Intel Xeon).", "HSE06 single point, 4 runs (157 atoms): 369 to 795 s each on 16 vCPUs (AMD EPYC, Intel Xeon)."]}